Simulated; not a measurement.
{"formula": "ScAuSn", "space_group": "F-43m", "property": "lattice thermal conductivity", "of": {"temperature_K": 600}, "method": {"name": "the phonons' Boltzmann equation with three-phonon, four-phonon and isotope scattering, and wave-like tunnelling between branches, on forces from r²SCAN", "program": "The DFT code, phono3py 4.13 and FourPhonon 1.3, with our own scripts for the force constants", "known_error": "In our test of r²SCAN near 300 K on 44 crystals that are bonded in three dimensions, it lay typically 13% above single crystals' measured values and 50% above polycrystals', and one in ten was off by a factor of 2."}, "notes": ["The conductivity is a mean over directions, for the perfect lattice as it is at 0 K, whether or not that survives to this temperature.", "The force constants were fitted to the forces in 78 randomly displaced supercells, without the long-range forces of Born charges, for which the crystal's gap in r²SCAN is too narrow.", "The strongest bonds set the cubic forces' share, which says little of a loosely held atom.", "The carriers' medians are weighted by the heat that each mode carries, and that of the free path needn't be the product of the other two. These medians follow whichever modes still carry the heat, so more scattering can raise them.", "Branches are counted from the lowest at each wavevector.", "The phonons' mesh has 4,913 wavevectors, and a listed mode's share of the heat is that of all its equivalent wavevectors together. The modes nearest Γ also stand for the longer waves that the mesh misses, so their shares, and those of the lowest frequencies, depend on the mesh.", "Tunnelling between branches is in the conductivity, and is left out of the shares of the heat and of the medians.", "The grains' walls are taken to scatter every phonon.", "Wavevectors q are in the reciprocal axes of the conventional cell.", "The values leave out spin–orbit coupling.", "The remaining notes are on the crystal's structure and ground state.", "In an intermetallic compound, boride, carbide or silicide of a transition metal, the gap in r²SCAN can be too wide as well as too narrow.", "With spin–orbit coupling a gap in r²SCAN is usually too narrow, so it needn't be nearer the real one than the gap without."], "structure": {"cell": {"a": 6.464}, "sites": [["Sc", "4a", 0, 0, 0], ["Au", "4c", 0.25, 0.25, 0.25], ["Sn", "4b", 0.5, 0.5, 0.5]], "relaxed_in": "r²SCAN", "starting_structure": "a measured one from the Crystallography Open Database"}, "values": {"conductivity_W_per_m_K": 5.1, "isotopically_pure_conductivity_W_per_m_K": 5.1, "conductivity_in_100_nm_grains_W_per_m_K": 3.1, "frequency_below_which_heat_is_carried_in_100_nm_grains_cm-1": {"50%": 56, "90%": 129}, "percent_of_heat_by_the_lowest_three_branches_in_100_nm_grains": 88, "lattice_thermal_diffusivity_mm2_per_s": 2.8, "isochoric_heat_capacity_MJ_per_m3_K": 1.82, "heat_carriers": {"median_free_path_nm": 56, "median_speed_km_per_s": 2.1, "median_lifetime_ps": 24, "percent_of_heat_capacity_that_carries_half_the_heat": 1.1}, "frequency_below_which_heat_is_carried_cm-1": {"50%": 43, "90%": 90}, "percent_of_heat_by_frequency_cm-1": {"0 to 20": 9, "20 to 40": 32, "40 to 60": 30, "60 to 80": 16, "80 to 100": 6, "100 to 120": 1, "120 to 140": 3, "over 140": 4}, "percent_of_heat_by_branch": {"1": 32, "2": 25, "3": 36, "4": 2, "5": 1, "6": 1, "7 to 9": 3}, "modes_that_carry_the_most_heat": [{"branch": 3, "at": "q = (3/17, 1/17, 1/17)", "equivalent_wavevectors": 24, "frequency_cm-1": 42, "speed_km_per_s": 4.0, "lifetime_ps": 46, "percent_of_heat": 5.5}, {"branch": 3, "at": "q = (2/17, 0, 0)", "equivalent_wavevectors": 6, "frequency_cm-1": 25, "speed_km_per_s": 4.0, "lifetime_ps": 130, "percent_of_heat": 5.3}, {"branch": 3, "at": "q = (1/17, 1/17, 1/17)", "equivalent_wavevectors": 8, "frequency_cm-1": 24, "speed_km_per_s": 4.4, "lifetime_ps": 74, "percent_of_heat": 5.2}, {"branch": 3, "at": "q = (2/17, 2/17, 0)", "equivalent_wavevectors": 12, "frequency_cm-1": 37, "speed_km_per_s": 4.1, "lifetime_ps": 48, "percent_of_heat": 3.3}, {"branch": 1, "at": "q = (5/17, 3/17, 1/17)", "equivalent_wavevectors": 48, "frequency_cm-1": 37, "speed_km_per_s": 2.0, "lifetime_ps": 43, "percent_of_heat": 2.4}, {"branch": 1, "at": "q = (1/17, 1/17, 1/17)", "equivalent_wavevectors": 8, "frequency_cm-1": 12, "speed_km_per_s": 2.2, "lifetime_ps": 120, "percent_of_heat": 2.1}, {"branch": 2, "at": "q = (1/17, 1/17, 1/17)", "equivalent_wavevectors": 8, "frequency_cm-1": 12, "speed_km_per_s": 2.2, "lifetime_ps": 120, "percent_of_heat": 2.1}, {"branch": 3, "at": "q = (4/17, 0, 0)", "equivalent_wavevectors": 6, "frequency_cm-1": 48, "speed_km_per_s": 3.6, "lifetime_ps": 78, "percent_of_heat": 1.9}], "heat_capacity_weighted_anharmonic_linewidth_percent_of_frequency": 1.5, "cubic_forces_at_classical_thermal_displacements_percent_of_harmonic": 23, "four_phonon_percent_of_heat_carrying_phonons_scattering": 9, "tunnelling_percent_of_conductivity": 1}, "ground_state": {"method": "r²SCAN", "program": "dft", "energy_above_hull_meV_per_atom": 0, "magnetic_order": "none"}, "notes_on_the_results": {"notes": ["The conductivity would be 11% higher without four-phonon scattering, and 2% lower in the relaxation-time approximation.", "Our own correction for the longest sound waves, which phono3py's mesh samples poorly, gives 10% of the conductivity.", "By the fitted force constants, the lowest optical mode at Γ is 150 cm⁻¹, with 61% of its kinetic energy on Sn and 39% on Au; and the lowest mode of the waves that double the cell, at L, is 64 cm⁻¹, moving the atoms mostly across the wavevector, with 72% of its kinetic energy on Au and 22% on Sn.", "A separate calculation of its harmonic spectrum, by frozen waves, found no imaginary mode at its own wavevectors."]}, "run_times": {"this_property": ["Drawing of randomly displaced supercells: 1 s on 4 vCPUs (AMD EPYC).", "r²SCAN single point, 82 runs: from 12 s (18 atoms, 48 k-points) to 53 s (30 atoms, 80 k-points) on 16 vCPUs (AMD EPYC), summing to 30 min.", "phono3py and FourPhonon, phonon Boltzmann transport with three-phonon scattering and randomly sampled four-phonon processes, after a fit of force constants to given forces (3 atoms, 4,913 three-phonon q-points): 96 s on 16 vCPUs (AMD EPYC).", "Together these used 8.5 vCPU-hours."]}}